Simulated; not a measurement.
{"material": "perovskite BaTiO₃ with 1 Zn for Ti and 1 O vacancy in 8 formula units, in the lowest arrangement found, stress-free", "wanted": "its permittivity, soft modes and gap, as a capacitor's dielectric", "series": ["perovskite ATiO₃ with 1 Zn for Ti and 1 O vacancy in 8 formula units, in the lowest arrangement found, stress-free: A changes", "perovskite BaTiO₃ with 1 M for Ti and 1 O vacancy in 8 formula units, in the lowest arrangement found, stress-free: M changes", "perovskite BaTiO₃ with 1 Zn for Ti in 8 formula units, made neutral, in the lowest arrangement found, stress-free: what makes it neutral changes", "perovskite BaMO₃ with 1 Zn for M and 1 O vacancy in 8 formula units, in the lowest arrangement found, stress-free: M changes"], "method": "Plane-wave PAW DFT in VASP 6.6.1 (a patched build, r10), at 0 K and without spin, in a neutral periodic cell, Ba₈Ti₇ZnO₂₃. It has a cutoff of 600 eV, mostly the GW potentials, a correction for Pulay stress, and 8 k-points, moved a quarter of a step off Γ. The learned potential PET-MAD relaxed all 3 distinct arrangements of the added and missing atoms. It then searched for distortions from 40 shaken starts, and PBEsol relaxed its lowest 3 minima and went on from the lowest. Each functional relaxed the atoms and the lattice itself, and went on downhill wherever a vibration at Γ was unstable, alone or with a strain, whose stiffness was taken from the learned potential. So only distortions with this cell's period were tried. Force constants are by central differences: along all 114 directions in PBEsol, and along the soft and polar ones (14 in r²SCAN+rVV10 and 18 in the LDA) in the others, with PBEsol's between the rest. Optical permittivities and Born charges are by perturbation theory, which VASP doesn't have for meta-GGAs. So each permittivity that is labelled r²SCAN+rVV10 has that functional's structure and forces, but PBEsol's optical part and Born charges on that structure. For fields of 1 MV/cm, the atoms are relaxed at fixed strain under the field's forces on their zero-field Born charges, with the symmetry that the field leaves. Gaps are on a finer mesh through Γ. A hybrid's is for the r²SCAN+rVV10 structure, as PBEsol's gap there plus the hybrid's change from it on a coarse mesh. The dielectric-dependent hybrid is PBE0 with its share of exact exchange set to 1 over PBEsol's mean optical permittivity there. In r²SCAN+rVV10 the force on an atom of Zn has a numerical ripple as it crosses the real-space grid. That was measured by sliding the whole crystal rigidly, at one k-point, and taken off the force constants, though some of it remains in the structure and in the values in a field. ", "definitions": "Permittivities are relative and at fixed strain, for one domain with classical ions at 0 K, and have no part from moving walls, hopping defects or carriers. a, b and c are the conventional axes of the ideal perovskite structure, as this cell deforms them. Where it shears them, values along a, b and c are along the three perpendicular directions that lie nearest to them. A mean is a third of the trace. A numerical range is for every force constant being 0.1 eV/Å² stiffer or softer, and a permittivity is given as over a value where a direction that carries a dipole is too flat to resolve. The permittivity between two fields is the change in electric displacement over the change in field, each applied to the relaxed cell. An axis's soft mode is the lowest transverse vibration that gives at least a tenth of the ions' permittivity along it, or else the one that gives most. Where several give about a tenth, a slight change in the forces can change which that is. A negative frequency is an imaginary one. A polar distortion is one that allows a polarisation which the ions on their ideal sites wouldn't, and may be only a dopant's off-centring. Shifts are from the nearest ideal sites, less the anions' mean shift. Their polarisation has no part from the electrons, and includes that of the atoms that move around a dopant or vacancy, which isn't ferroelectricity. Space groups hold within 0.012 Å, and coordinations are Hoppe's effective ones. A cell's framework is the bonds of the cations on Ti's sites, up to 1.3 times each one's mean length. The cell counts as its phase while it keeps most of the ideal framework's bonds, gains few others, and keeps roughly its shape, so it may be tilted, distorted, or rebuilt around a dopant.", "known_errors": ["Against measurements, where the first method is judged by marks that were set beforehand. In these checks alone, a cell with any polar distortion counts as having a 1/ε of 0, since none of the measured crystals is ferroelectric.", "1/ε of titanates and KTaO₃ at room temperature, in r²SCAN+rVV10, PBEsol and the LDA: 5 values are off by a mean 46%, 61% and 32%, or with signs −43%, −61% and −12% (mark 20%). That misses. Scored again afterwards, with each polar cell's own permittivity: 5 values are off by a mean 36%, 42% and 32%, or with signs −33%, −41% and −12%.", "1/ε of rutile, titanates and BaZrO₃ under 50 K, in r²SCAN+rVV10, PBEsol and the LDA: 6 values are off by a mean 32%, 49% and 31%, or with signs −27%, −49% and −2.7% (mark 20%). That misses.", "1/ε between undoped oxides or their axes, in r²SCAN+rVV10, PBEsol and the LDA: 20 changes are off by 23%, 24% and 26% of their mean size (mark 50%); the sign is right in 20, 20 and 20 of 20 (mark 80%). That passes. Scored again afterwards, with each polar cell's own permittivity: 20 changes are off by 24%, 26% and 26% of their mean size; the sign is right in 20, 19 and 20 of 20.", "1/ε with doping or alloying, in rutile, perovskites and MgO, where Al in rutile has only a sign, in r²SCAN+rVV10, PBEsol and the LDA: 7 changes are off by 132%, 122% and 136% of their mean size (mark 50%); the sign is right in 8, 5 and 7 of 10 (mark 80%). That misses. Scored again afterwards, with each polar cell's own permittivity: 7 changes are off by 62%, 72% and 63% of their mean size; the sign is right in 8, 6 and 7 of 10.", "Whether a crystal, alloy or strained film is ferroelectric when cold, in r²SCAN+rVV10, PBEsol and the LDA: it's right in 17, 15 and 17 of 19 (mark 80%). That passes.", "SrTiO₃'s permittivity between ±1 MV/cm at room temperature, from a fit that is probably extrapolated, and which of two directions in rutile a field lowers more, in r²SCAN+rVV10, PBEsol and the LDA: 1 value is off by 39%, 54% and 17%, or with signs 39%, 54% and 17% (mark 30%); the sign is right in 1, 1 and 1 of 1 (mark 100%). That misses.", "Undoped oxides' soft modes at room temperature, in r²SCAN+rVV10, PBEsol and the LDA: 11 values are off by a mean 17%, 27% and 15%, or with signs −14%, −27% and −9% (mark 15%). That misses.", "Undoped oxides' lattice constants at room temperature, in r²SCAN+rVV10, PBEsol and the LDA: 12 values are off by a mean 0.2%, 0.3% and 1.2%, or with signs −0.2%, −0.3% and −1.2% (mark 0.5%). That passes.", "Undoped oxides' optical permittivity, which for the first method is PBEsol's on its structure, in r²SCAN+rVV10, PBEsol and the LDA: 7 values are off by a mean 15%, 16% and 15%, or with signs 15%, 16% and 15% (mark 10%). That misses.", "Undoped oxides' gaps, mostly optical ones, in HSE06, the dielectric-dependent hybrid, r²SCAN+rVV10, PBEsol and the LDA: 18 values are off by a mean 8%, 6%, 29%, 42% and 40%, or with signs −2.6%, 3.0%, −29%, −42% and −40% (mark 10%); 11 changes are off by 38%, 20%, 38%, 48% and 43% of their mean size (mark 50%); the sign is right in 10, 11, 10, 9 and 10 of 11 (mark 80%). That passes.", "A ferroelectric cell's permittivity is that of one frozen domain. So a dopant or strain that makes it more polar can lower it here, and yet raise it at room temperature, by bringing the Curie point nearer. No such permittivity has a check against measurements.", "A finer k-mesh moved a soft mode's force constant by up to 0.1 eV/Å² in rutile, anatase and SrTiO₃, which is about 3% of a permittivity of 100, and 30% of one of 1,000. Equivalent axes can differ by as much. Four cases were repeated whole on finer meshes, which moved their gaps by under 1%.", "In the first 63 repeats in Quantum ESPRESSO, with other potentials, PBEsol's 1/ε differed by a median 3%. Soft crystals differed more: KTaO₃'s permittivity was about 330 here and 2,500 there, and BaO's 109 and 75.", "A doped cell is one arrangement, and not an average over them. So the arrangement, and the cell's shape, can decide the sign of a change, and of a trend with the share.", "The learned potential slightly favours polar forms. Of the first 135 cells that were searched again from another seed, two ended lower, by 1 and 4 meV per formula unit. "], "doubts": ["Some of these results are doubtful; see the notes after them."], "static_permittivity_along_a_b_c": {"r²SCAN+rVV10": [84.5, 32.3, 84.5], "PBEsol": [98.9, 38.3, 98.9], "LDA": [181, 57.0, 181]}, "mean_static_permittivity": {"r²SCAN+rVV10": 67.1, "PBEsol": 78.7, "LDA": 139}, "principal_static_permittivities": {"r²SCAN+rVV10": [29.6, 75.8, 95.8], "PBEsol": [35.4, 89.3, 111], "LDA": [54.3, 166, 197]}, "optical_permittivity_along_a_b_c": {"PBEsol on the r²SCAN+rVV10 structure": [5.85, 5.49, 5.85], "PBEsol": [5.89, 5.56, 5.89], "LDA": [6.08, 5.78, 6.08]}, "along c (the most polarisable axis in PBEsol)": {"static_permittivity's_numerical_range": {"r²SCAN+rVV10": [81.0, 88.3], "PBEsol": [94.1, 104], "LDA": [166, 198]}, "permittivity_between_fields_of_±1_MV_per_cm": {"r²SCAN+rVV10": 186, "PBEsol": 187, "LDA": 159}, "polarisation_gained_in_each_field_uC_per_cm2": {"r²SCAN+rVV10": [27.67, 5.09], "PBEsol": [27.24, 5.65], "LDA": [20.0, 8.0]}, "energy_stored_in_each_field_J_per_cm3": {"r²SCAN+rVV10": [2.54, 2.28], "PBEsol": [2.55, 2.5], "LDA": [3.08, 3.3]}}, "soft_mode_along_a_b_c_per_cm": {"r²SCAN+rVV10": [131, 157, 131], "PBEsol": [123, 149, 123], "LDA": [85, 148, 85]}, "its_share_of_the_ions'_permittivity": {"r²SCAN+rVV10": [0.2, 0.14, 0.2], "PBEsol": [0.15, 0.16, 0.15], "LDA": [0.35, 0.25, 0.35]}, "the_cell's_lowest_and_highest_optical_vibration_per_cm": {"PBEsol": [92, 834]}, "gap_eV": {"r²SCAN+rVV10": 2.24, "PBEsol": 1.84, "LDA": 1.55, "HSE06": 3.4, "dielectric-dependent hybrid": 3.46}, "dielectric-dependent_hybrid's_share_of_exact_exchange": 0.175, "space_group": {"r²SCAN+rVV10": "Cm, with a polar distortion", "PBEsol": "Cm, with a polar distortion", "LDA": "Cm, with a polar distortion"}, "a_b_c_A": {"r²SCAN+rVV10": [3.989, 4.047, 3.989], "PBEsol": [3.977, 4.026, 3.977], "LDA": [3.939, 3.976, 3.939]}, "angles_deg": {"r²SCAN+rVV10": [89.9, 90.0, 89.9], "PBEsol": [89.9, 90.0, 89.9], "LDA": [90.0, 90.0, 90.0]}, "volume_per_formula_unit_A3": {"r²SCAN+rVV10": 64.4, "PBEsol": 63.67, "LDA": 61.68}, "mean_polar_shift_of_Ti_along_a_b_c_A": {"r²SCAN+rVV10": [-0.059, -0.074, -0.059], "PBEsol": [-0.056, -0.068, -0.056], "LDA": [-0.029, -0.043, -0.029]}, "polarisation_of_the_ions'_shifts_by_formal_charges_uC_per_cm2": {"r²SCAN+rVV10": 13.4, "PBEsol": 12.7, "LDA": 7.7}, "mean_angle_at_the_anions_that_join_octahedra_deg": {"r²SCAN+rVV10": 172.7, "PBEsol": 172.8, "LDA": 174.3}, "what_explains_them_in_r²SCAN+rVV10": {"by_element": {"Ba": {"mean_bond_A": 2.829, "shortest_bond_A": 2.734, "coordination": 11.4, "largest_shift_A": 0.1, "mean_PBEsol_born_charge_along_a_b_c_e": [2.7, 2.92, 2.7]}, "Ti": {"mean_bond_A": 1.949, "shortest_bond_A": 1.752, "coordination": 5.2, "largest_shift_A": 0.19, "mean_PBEsol_born_charge_along_a_b_c_e": [6.28, 5.46, 6.28]}, "Zn": {"mean_bond_A": 2.055, "shortest_bond_A": 1.992, "coordination": 5.0, "largest_shift_A": 0.13, "mean_PBEsol_born_charge_along_a_b_c_e": [3.21, 1.62, 3.21]}, "O": {"largest_shift_A": 0.14, "mean_PBEsol_born_charge_along_a_b_c_e": [-2.99, -2.75, -2.99]}}, "framework's_bonds": {"ideal": 46, "lost": 0, "new": 0}, "cations_on_the_sites_beside_each_anion_vacancy": ["Ti Zn"], "valence_edge": {"over_the_mean_potential_at_the_oxygen_cores_eV": 122.43, "elements'_shares": {"O": 0.79, "Zn": 0.15, "Ti": 0.06}}, "conduction_edge": {"over_the_mean_potential_at_the_oxygen_cores_eV": 124.66, "elements'_shares": {"Ti": 0.92, "O": 0.07}}}, "changes": {"from": "perovskite BaTiO₃, stress-free", "1000 over the mean static permittivity": {"r²SCAN+rVV10": -5.6, "PBEsol": -5.2, "LDA": -4.0, "methods_agree_on_the_sign": "yes"}, "the permittivity between fields of ±1 MV/cm along the most polarisable axis": {"r²SCAN+rVV10": 132.6, "PBEsol": 120.6, "LDA": -100.0, "methods_agree_on_the_sign": "no"}, "the gap, in eV": {"r²SCAN+rVV10": -0.51, "PBEsol": -0.48, "LDA": -0.58, "HSE06": -0.47, "dielectric-dependent hybrid": -0.42, "methods_agree_on_the_sign": "yes"}}, "r²SCAN+rVV10_structure": {"cell_A": [[7.979, 0.005, 0.003], [0.005, 8.094, 0.005], [0.003, 0.005, 7.979]], "fractional_positions": {"Ba": "0.9948 0.9929 0.0016; 0.9959 0.9943 0.4959; 0.9977 0.5025 0.9988; 0.9980 0.5017 0.4980; 0.5020 0.9916 0.0020; 0.5016 0.9929 0.4948; 0.4989 0.5033 0.9989; 0.4988 0.5025 0.4977", "Ti": "0.2421 0.2370 0.2438; 0.2470 0.2755 0.7470; 0.2437 0.7391 0.2500; 0.7412 0.2427 0.2412; 0.7438 0.2370 0.7421; 0.7454 0.7374 0.2454; 0.7500 0.7391 0.7437", "Zn": "0.2493 0.7380 0.7493", "O": "0.2533 0.2400 0.9971; 0.0071 0.2549 0.2521; 0.2517 0.0115 0.2502; 0.2534 0.2382 0.5105; 0.0105 0.2382 0.7534; 0.2511 0.7619 0.0091; 0.0007 0.7516 0.2510; 0.2518 0.5051 0.2502; 0.2512 0.7618 0.4911; 0.9911 0.7618 0.7512; 0.2495 0.4919 0.7495; 0.7521 0.2553 0.0056; 0.5056 0.2553 0.2521; 0.7516 0.0105 0.2516; 0.7521 0.2549 0.5071; 0.4971 0.2400 0.7533; 0.7502 0.0115 0.7517; 0.7510 0.7517 0.0065; 0.5065 0.7517 0.2510; 0.7520 0.5062 0.2520; 0.7510 0.7516 0.5007; 0.5091 0.7619 0.7511; 0.7502 0.5051 0.7518"}}, "notes_on_the_results": {"doubts": ["In r²SCAN+rVV10, PBEsol and the LDA a field of 1 MV/cm seems to switch the cell to another polarisation or form, which may even lie slightly lower, so the permittivity between the fields includes that jump, and may not be reversible.", "In r²SCAN+rVV10, PBEsol and the LDA the cell is polar, so its permittivity may be a frozen ferroelectric's, and far from that at room temperature."]}, "run_times": ["a search with the learned potential PET-MAD (39 atoms): 380 s on 16 vCPUs (AMD EPYC).", "PBEsol relaxation in VASP, 4 runs (39 atoms): 404 to 584 s each on 32 vCPUs (AMD EPYC, Intel Xeon).", "PBEsol forces on displaced atoms in VASP, 7 runs (39 atoms): 1,693 to 2,732 s each on 32 vCPUs (AMD EPYC, Intel Xeon).", "r²SCAN+rVV10 relaxation in VASP (39 atoms): 1,922 s on 32 vCPUs (AMD EPYC).", "PBEsol permittivity and Born charges by perturbation theory in VASP, 2 runs (39 atoms): 1,652 to 2,150 s each on 32 vCPUs (AMD EPYC, Intel Xeon).", "r²SCAN+rVV10 forces on displaced atoms in VASP, 5 runs (39 atoms): 878 to 2,055 s each on 32 vCPUs (AMD EPYC, Intel Xeon).", "r²SCAN+rVV10 forces on a crystal that slides across the grid in VASP (39 atoms): 1,369 s on 16 vCPUs (AMD EPYC).", "r²SCAN+rVV10 relaxation under constant forces in VASP, 7 runs (39 atoms): 935 to 2,051 s each on 32 vCPUs (AMD EPYC, Intel Xeon).", "r²SCAN+rVV10 levels on a fine mesh in VASP (39 atoms): 605 s on 32 vCPUs (Intel Xeon).", "PBEsol relaxation under constant forces in VASP, 3 runs (39 atoms): 717 to 1,232 s each on 32 vCPUs (AMD EPYC).", "PBEsol levels on a fine mesh in VASP, 2 runs (39 atoms): 446 to 673 s each on 32 vCPUs (AMD EPYC).", "LDA relaxation in VASP (39 atoms): 440 s on 32 vCPUs (AMD EPYC).", "LDA forces on displaced atoms in VASP, 2 runs (39 atoms): 714 to 2,183 s each on 32 vCPUs (AMD EPYC).", "LDA permittivity and Born charges by perturbation theory in VASP (39 atoms): 2,333 s on 32 vCPUs (Intel Xeon).", "LDA relaxation under constant forces in VASP, 3 runs (39 atoms): 122 to 1,228 s each on 32 vCPUs (AMD EPYC, Intel Xeon).", "LDA levels on a fine mesh in VASP (39 atoms): 515 s on 32 vCPUs (AMD EPYC).", "HSE06 single point in VASP (39 atoms): 1,010 s on 32 vCPUs (Intel Xeon).", "dielectric-dependent hybrid single point in VASP (39 atoms): 904 s on 32 vCPUs (AMD EPYC)."]}